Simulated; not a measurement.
{"fragment": "SiCl4", "formula": "SiCl4", "covered_by": "tmm*, 2 in the cell, or 2.1 a nm²", "abbreviations": {"tmm": "trimethylenemethane, C4H6"}, "face": "CsCl-type RuSi(110)", "about": "Part of a network of reactions for the thermal atomic layer deposition of RuSi on itself. The slab was cut from the crystal at rev-vdW-DF2's lattice (a = 2.931 Å), and is 6.3 Å thick, with its lowest 50% of atoms held and Ru and Si outermost. In rev-vdW-DF2 it had the lowest surface energy of 8 endings of 5 low-index faces that aren't polar, each in its smallest cell, at chemical potentials midway between those of the film's equilibria with its two neighbouring solids. In rev-vdW-DF2's tests of this slab with Cl, CO and an adatom, a finer k-mesh than the energies' moved an energy of adsorption by up to 0.03 eV (1.5%), a wider cell (where the site was the same) by 0.02 eV (1.1%), and more held layers by 0.04 eV (2.2%), where the percentages are of those energies' mean size. The film is taken to be this form of the crystal, though it may grow in another, or be amorphous.", "method": "Plane-wave PAW DFT in our DFT code. rev-vdW-DF2 made the structures and vibrations, from starts that learned potentials proposed, and r²SCAN+rVV10, optB88-vdW and RPBE are single points on those structures. optB88-vdW is close kin to rev-vdW-DF2, so their agreement shows little. RPBE has no dispersion, so it binds large fragments too weakly, to the slab and to each other. A star marks what is adsorbed. Energies are electronic, with no zero-point energy unless they say so. PET-MAD ran with D3 dispersion. The slab is Ru32Si32, with its lowest 32 atoms held, in a cell of 0.97 nm² by 25 Å, with a dipole correction. Its k-mesh is 2×2 shifted for structures and 3×3 for energies, which are extrapolated from a Gaussian smearing of 0.2 eV. Each energy had a search for lower electronic states. rev-vdW-DF2's also tested for a magnet, and the other methods have spin only where it found one. In a bond or a structure the slab's atoms are marked (s) and the layer's (l), and z is from the slab's highest atom under the layer alone. Atoms count as bonded within 1.22 times the sum of their covalent radii plus 0.1 Å, and hollows of different stacking aren't told apart. Wavenumbers are with the slab held still, so by the reduced mass the stretch of a bond to one of its atoms is too low, by up to about half where that atom is much the lighter. The layer is held still too, so the stretch of a heavy atom's bond to one of its light atoms can be several times too low. The layer's copies are spectators, and whatever the equation names is added to them. Every structure has that same count, which stay whole on the slab but are arranged anew, and its energy is taken against the layer alone, as its own search arranged it, which needn't be the lowest way. What is added can squeeze the spectators into the rest of a small cell, which can cost more than on a wide face at this coverage. Only a metal atom that is added, bare or in a complex, may bond to spectators, and not if one of its ligands is their like. Any other bond to one counts as another species, and so as another step. Whether such a layer would form, or last at a process's temperature, isn't tested here.", "the_layer_alone_in_rev-vdW-DF2": {"copies_by_their_bonds": {"C to 1 Ru (×2); C to 1 Si": 2}}, "known_errors": ["Against 9 binding energies of H, O and small molecules on Ru, Rh and Ir, derived from measurements, the mean absolute error was 0.33 eV (29% of the mean size) in rev-vdW-DF2, 0.49 (43%) in r²SCAN+rVV10, 0.33 (29%) in optB88-vdW and 0.29 (25%) in RPBE. In rev-vdW-DF2, all of them were too strong. RPBE's error is mostly that of NH₃ and two alkanes, which it binds too weakly or not at all. In rev-vdW-DF2, 7 differences between them of over 0.2 eV (0.61 on average) were 25% off, and 100% had the right sign. So rev-vdW-DF2 missed our pass mark (0.2 eV and 25%, with differences under 50% off and 85% right in sign). Trends between faces are barely tested. No measured case had a halogen, a precursor or a large ligand, or was on Mo or a compound.", "That check is of clean faces. Among spectators only two values were checked, water's binding among O on Ru and CO's barrier to burning among O on Rh (with 0.44 of a layer, against the measured 0.5), and the mean absolute error was 0.18 eV (20% of the mean size) in rev-vdW-DF2, 0.33 (37%) in r²SCAN+rVV10, 0.18 (21%) in optB88-vdW and 0.27 (30%) in RPBE. These are too few for a pass.", "A lower arrangement may exist. A fragment that is no step's reactant has seldom had such a start.", "Of 161 random states and tops on covered faces, a search twice as long from another seed found one lower by over 0.1 eV for 29 (18%), by 1.12 eV at most, and only a higher one for 25. It found one for 1 of the 2 that had none.", "In 14 random cases with no spin in the narrower cells, VASP's r²SCAN+rVV10 gave the saddles' heights over their two ends within 0.008 eV of this program's on average (1.0% of their mean size), and 0.04 eV at worst."], "search": "The learned potential PET-MAD relaxed 56 starts, and then 32 changes to the lowest. The starts brought the free molecule down onto the layer or into a hole in it, or took its poses from the clean face, so a lower form may lie behind a barrier. Another learned potential relaxed the lowest again. DFT relaxed 5 of the proposed structures.", "reaction": "SiCl4(g) → SiCl4*", "its_energy_eV": {"covered": {"rev-vdW-DF2": -0.47, "r²SCAN+rVV10": -0.49, "optB88-vdW": -0.65, "RPBE": 0.24, "range": "0.89 eV, 192% of their mean size (0.18 eV without RPBE)", "signs": "differ, but only by RPBE's"}, "clean": {"rev-vdW-DF2": -0.42, "r²SCAN+rVV10": -0.52, "optB88-vdW": -0.51, "RPBE": 0.4}}, "rise_from_the_clean_face_eV": {"rev-vdW-DF2": -0.06, "r²SCAN+rVV10": 0.03, "optB88-vdW": -0.14, "RPBE": -0.16, "range": "0.19 eV, of values near zero (0.17 eV without RPBE)", "signs": "too near zero to tell"}, "in_rev-vdW-DF2": {"bonded": "it lies clear of the slab", "bonded_on_the_clean_face": "no bond to the slab", "bonds_to_the_slab_Å": "none, and the nearest contact is 3.59 Å", "own_bonds_Å": {"Cl1–Si2": 2.04, "Si2–Cl3": 2.04, "Si2–Cl4": 2.04, "Si2–Cl5": 2.04}, "bader_charge_e": -0.06, "bader_charges_e": {"Cl1": -0.74, "Si2": 2.85, "Cl3": -0.74, "Cl4": -0.72, "Cl5": -0.72}, "work_function_eV": {"the_layer_alone": 4.26, "with_it": 4.23}, "wavenumbers_cm-1": "11 11 20 21 32 34 134 140 202 202 206 387 569 583 587", "to_the_nearest_spectators_Å": ["Cl3–H(l) 3.21", "Cl1–H(l) 3.25"], "structure_Å": "Cl1 0.00 0.00 3.15; Si2 1.08 1.27 4.33; Cl3 1.91 2.72 3.15; Cl4 2.57 0.23 5.25; Cl5 -0.15 2.13 5.70; H(l) -0.82 4.14 2.24; H(l) 2.76 -1.45 2.24"}, "run_times": ["a search for a fragment's layers with the learned potential PET-MAD (124 atoms): 1,858 s on 16 vCPUs (AMD EPYC).", "anneals by molecular dynamics, and relaxations with a learned potential, and not DFT (84 atoms): 142 s on one shared H100.", "relaxations with a learned potential, and not DFT, 2 runs (84 to 89 atoms): 1 s each on one shared H100.", "rev-vdW-DF2 relaxation of a slab in our DFT code, 10 runs (84 to 89 atoms): 46 to 617 s each on 16 vCPUs (AMD EPYC, Intel Xeon).", "rev-vdW-DF2 single point on a slab in our DFT code, with a search for lower electronic states, 3 runs (84 to 89 atoms): 30 to 336 s each on 16 vCPUs (AMD EPYC, Intel Xeon).", "a search for a fragment's poses with the learned potential PET-MAD (69 atoms): 514 s on 16 vCPUs (AMD EPYC).", "a search for a fragment's poses among spectators with the learned potential PET-MAD (89 atoms): 220 s on 16 vCPUs (Intel Xeon).", "r²SCAN+rVV10 single point on a slab in our DFT code, with a search for lower electronic states, 2 runs (84 to 89 atoms): 154 to 381 s each on 16 vCPUs (AMD EPYC, Intel Xeon).", "optB88-vdW single point on a slab in our DFT code, with a search for lower electronic states, 2 runs (84 to 89 atoms): 45 to 57 s each on 16 vCPUs (AMD EPYC, Intel Xeon).", "RPBE single point on a slab in our DFT code, with a search for lower electronic states, 2 runs (84 to 89 atoms): 24 to 41 s each on 16 vCPUs (AMD EPYC).", "rev-vdW-DF2 force constants of an adsorbate by finite differences in our DFT code (89 atoms): 686 s on 16 vCPUs (Intel Xeon)."]}